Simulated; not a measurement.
{"formula": "Rb2NiF4", "space_group": "I4/mmm", "property": "electric field gradients and quadrupole couplings", "method": {"name": "r²SCAN+U (U = 2.4 eV on Ni)", "program": "our DFT code", "known_error": "In our tests on 74 crystals, none a known magnet or with a U, 83 quadrupole couplings lay typically 10% from the measured ones, but small ones can be far off, and in four salts with nearly degenerate d orbitals Fe's Mössbauer splittings were mostly 1.6 to 3 times too large."}, "notes": ["The gradients are for atoms at rest. Vzz is the tensor's principal value of largest size. A coupling is the size of eQVzz/h, for the isotope's tabulated quadrupole moment Q (Stone, IAEA, INDC(NDS)-0833, 2021). A site's number counts its element's sites in the structure's order.", "The gradient at Ni is less sure than the known error says. In our repeats of gradients over 0.3 × 10²¹ V/m² that passed our other checks, our DFT code's and VASP's sizes differed by over a quarter at 17 of 48 sites of Ni and 12 of 44 of Ir, against 4% of all others.", "The gradients are those of the magnetic state, whose order, uneven filling of the orbitals or slight distortion can give a site a gradient or an asymmetry that the structure's symmetry forbids. Where it makes a site's atoms differ, the largest is given. An NQR line leaves out the hyperfine field of that order, which would split it.", "The remaining notes are on the crystal's structure and ground state.", "In our tests on five chlorides and bromides, the gap in r²SCAN with a U was up to 1.5 eV too narrow. We have tested no fluoride, whose gap may be several eV too narrow.", "r²SCAN+U can choose the wrong magnetic order, or give one to a crystal that really has none."], "structure": {"cell": {"a": 4.09, "c": 13.699}, "sites": [["Rb", "4e", 0, 0, 0.3535], ["Ni", "2a", 0, 0, 0], ["F", "4c", 0, 0.5, 0], ["F", "4e", 0, 0, 0.1462]], "relaxed_in": "r²SCAN+U (U = 2.4 eV on Ni)", "starting_structure": "a calculated one from the Materials Project"}, "values": {"sites": {"Rb": {"Vzz_1e21_V_per_m2": 0.063, "asymmetry": 0.0, "Vzz_axis": "along c (towards a neighbouring F)", "isotope": "87Rb", "quadrupole_coupling_size_MHz": 0.204, "highest_NQR_line_MHz": 0.102}, "Ni": {"Vzz_1e21_V_per_m2": -3.39, "asymmetry": 0.0, "isotope": "61Ni", "quadrupole_coupling_size_MHz": 13.3, "highest_NQR_line_MHz": 6.63}, "F1": {"Vzz_1e21_V_per_m2": 10.5, "asymmetry": 0.04}, "F2": {"Vzz_1e21_V_per_m2": 6.27, "asymmetry": 0.0}}}, "ground_state": {"method": "r²SCAN+U", "program": "our DFT code", "energy_above_hull_meV_per_atom": 0, "magnetic_order": "antiferromagnetic"}, "run_times": {"this_property": ["Our DFT code, r²SCAN+U single point with electric field gradients (14 atoms, 200 k-points, spin-polarised): 18 s on 16 vCPUs (AMD EPYC)."]}}